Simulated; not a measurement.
{"material": "amorphous Si₇₈N₁₇O₅ at 2.291 g/cm³", "family": "covalent amorphous films", "design": {"base": "Si", "second": "O", "second_percent": 5, "third": "N", "third_percent": 17, "fourth": null, "fourth_percent": 0, "packing": 92}, "nominal_atomic_percent": {"N": 17.0, "O": 5.0, "Si": 78.0}, "method": "One cell of this glass, which learned potentials quenched from the melt and DFT then relaxed. One cell's values scatter about the glass's. Springs hindered gas molecules from forming while it was hot, and where there is Si they also hinder any O from bonding to C or H. The density is an input. So fast a quench leaves far more dangling bonds than a real film has, and the composition may really crystallise or unmix. VASP then calculated the cells in r²SCAN+rVV10 at one k-point, without spin. A cell counts as relaxed if no force is over 0.15 eV/Å. A learned potential proposes how the ions follow a strain or a field, and directions in which it slides are pinned. That can leave one cell's modulus a fifth too high. The moduli are Voigt's averages, an upper bound. Neighbours are counted within 0.4 Å of the sum of their covalent radii but not across four-membered rings, and their means are over the atoms other than hydrogen. The mean bond length averages each kind of bond's median, and leaves out bonds to hydrogen. The formation energy is from the elements' crystals and molecules, whose runs had their own cutoff and k-meshes, with no correction. The electrons' responses are plain r²SCAN's. The spectrum is of independent electrons on a finer mesh, with the empty bands raised by HSE06's shift. The index is at 633 nm, from ε∞ in a finite field, with that spectrum's dispersion. A defect's absorption can pull a cell's index below √ε∞.", "check_against_measurements": {"summary": "Against measurements on deposited films, at their measured densities, this method's mean error, and its root-mean-square error in a change, were: Young's modulus 15% high and 31% (9 cases, and 4 with no value); index 31% high and 76% (10 cases, and 7 with no value); dielectric constant κ 4% low and 23% (13 cases, and 1 with no value). Over amorphous materials of all sorts, they were 1% high and 2% for 50 bond lengths, and 1% high and 13% for 53 coordination numbers. The index did no better than predicting no change. No formation energy or thermal conductivity was compared.", "properties": {"Young's modulus": {"bar": "missed, with an error in a change of 31%, against a bar of 22% and 143% for predicting no change", "least_change_taken_as_resolved": "37%"}, "dielectric constant κ": {"bar": "missed, with an error in a change of 23%, against a bar of 15% and 40% for predicting no change", "least_change_taken_as_resolved": "27%"}, "mean bond length": {"bar": "missed, with an error in a change of 2.7% among films, against a bar of 2% and 22% for predicting no change", "least_change_taken_as_resolved": "4%"}, "mean coordination number": {"bar": "missed, with an error in a change of 13% (15% among films), against a bar of 10% and 69% for predicting no change", "least_change_taken_as_resolved": "17%"}}, "failed": {"refractive index": "an error in a change of 76%, against a bar of 3.5% and 18% for predicting no change"}}, "atoms_in_the_cell": {"N": 16, "O": 5, "Si": 76}, "density_g_per_cm3": 2.291, "youngs_modulus_gpa": 107.927, "mean_coordination": 3.67, "mean_bond_length_angstrom": 2.175, "formation_energy_ev_per_atom": -0.25, "pressure_gpa": -2.261, "bulk_modulus_gpa": 68.214, "shear_modulus_gpa": 43.649, "failures": [], "structure_from_the_learned_potential": {"cubic_cell_side_angstrom": 12.091, "positions_angstrom": {"N": [[9.907, 10.939, 1.178], [7.274, 2.843, 8.191], [9.177, 10.551, 8.441], [10.356, 11.493, 10.902], [9.796, 2.092, 7.036], [7.626, 0.258, 6.86], [8.695, 0.87, 9.352], [8.001, 9.685, 6.031], [10.232, 11.587, 6.087], [8.119, 9.821, 10.964], [5.841, 0.468, 10.614], [11.426, 0.293, 8.434], [8.036, 0.471, 12.055], [9.852, 9.941, 3.913], [7.45, 0.513, 2.763], [5.608, 11.884, 1.286]], "O": [[3.851, 3.682, 3.588], [0.914, 3.787, 8.241], [1.426, 4.331, 3.468], [2.432, 4.365, 5.924], [2.007, 2.144, 4.802]], "Si": [[10.51, 4.871, 3.444], [7.593, 3.398, 9.878], [6.303, 6.833, 11.756], [2.341, 11.791, 6.854], [9.7, 9.603, 2.206], [6.353, 11.207, 2.726], [2.941, 3.828, 0.022], [4.942, 6.365, 1.697], [10.033, 2.755, 2.311], [2.317, 0.571, 10.471], [5.452, 10.137, 8.333], [10.022, 11.842, 9.304], [3.159, 6.841, 9.692], [5.232, 10.973, 4.753], [11.903, 1.415, 1.37], [0.985, 6.476, 0.925], [11.324, 11.499, 0.267], [8.745, 11.015, 6.822], [6.242, 9.388, 6.121], [7.483, 1.163, 10.575], [8.723, 1.245, 3.693], [3.249, 10.726, 11.42], [0.918, 11.661, 8.755], [10.238, 11.582, 4.344], [1.828, 6.888, 7.748], [5.333, 7.181, 5.875], [6.077, 6.221, 3.784], [4.51, 1.342, 9.798], [9.562, 6.594, 2.06], [8.297, 4.03, 1.223], [0.545, 5.629, 3.005], [9.112, 8.785, 5.02], [0.251, 12.088, 3.433], [5.27, 5.75, 9.826], [6.694, 9.213, 11.864], [0.906, 9.475, 9.595], [3.35, 9.206, 9.61], [8.952, 11.11, 11.83], [6.9, 4.109, 3.198], [7.933, 7.519, 3.436], [9.803, 3.862, 7.175], [11.787, 7.692, 8.577], [3.041, 10.187, 5.244], [1.184, 4.822, 6.937], [8.318, 1.531, 7.814], [2.912, 7.508, 1.797], [1.668, 7.635, 3.836], [6.15, 3.137, 0.808], [10.03, 4.239, 9.485], [8.389, 7.352, 8.355], [1.225, 2.295, 11.64], [1.002, 0.999, 5.42], [6.899, 0.96, 1.199], [1.662, 5.518, 11.013], [7.151, 2.618, 4.963], [5.397, 11.263, 11.778], [0.331, 3.853, 9.85], [6.461, 6.068, 7.723], [8.585, 6.077, 12.067], [2.47, 3.636, 4.461], [4.292, 4.08, 2.002], [11.054, 5.273, 5.848], [11.048, 0.895, 6.819], [7.936, 9.595, 9.227], [2.395, 9.676, 1.189], [6.118, 0.676, 6.023], [7.478, 4.059, 6.908], [4.518, 0.284, 7.698], [10.232, 7.426, 6.729], [9.885, 6.497, 9.972], [11.356, 8.056, 1.335], [0.447, 9.534, 11.976], [4.955, 3.558, 10.737], [7.398, 9.242, 2.012], [2.989, 7.85, 5.851], [1.582, 10.088, 3.353]]}}, "structure_relaxed_by_dft": {"cubic_cell_side_angstrom": 12.091, "positions_angstrom": {"N": [[9.921, 10.904, 1.153], [7.303, 2.854, 8.249], [9.204, 10.536, 8.426], [10.365, 11.485, 10.892], [9.783, 2.099, 7.033], [7.623, 0.254, 6.871], [8.698, 0.844, 9.355], [7.991, 9.693, 6.015], [10.237, 11.6, 6.083], [8.125, 9.817, 10.958], [5.875, 0.484, 10.633], [11.426, 0.316, 8.428], [8.067, 0.488, 12.071], [9.846, 9.954, 3.931], [7.455, 0.509, 2.776], [5.645, 11.83, 1.279]], "O": [[3.842, 3.745, 3.571], [1.013, 3.77, 8.21], [1.363, 4.264, 3.492], [2.447, 4.397, 5.909], [2.076, 2.134, 4.824]], "Si": [[10.501, 4.883, 3.406], [7.729, 3.477, 9.929], [6.255, 6.834, 11.772], [2.35, 11.798, 6.874], [9.74, 9.607, 2.228], [6.373, 11.185, 2.735], [2.894, 3.855, 0.011], [4.938, 6.374, 1.705], [10.002, 2.752, 2.314], [2.319, 0.587, 10.455], [5.407, 10.133, 8.336], [10.031, 11.836, 9.3], [3.156, 6.86, 9.698], [5.23, 10.985, 4.75], [11.872, 1.404, 1.357], [1.059, 6.472, 0.953], [11.335, 11.468, 0.249], [8.75, 11.015, 6.818], [6.225, 9.404, 6.125], [7.522, 1.198, 10.592], [8.705, 1.261, 3.718], [3.25, 10.748, 11.414], [0.912, 11.679, 8.757], [10.223, 11.604, 4.347], [1.814, 6.915, 7.759], [5.306, 7.198, 5.895], [6.089, 6.239, 3.797], [4.539, 1.348, 9.82], [9.556, 6.554, 1.945], [8.208, 3.968, 1.231], [0.555, 5.607, 3.001], [9.111, 8.776, 5.024], [0.236, 0.023, 3.415], [5.25, 5.733, 9.836], [6.71, 9.198, 11.865], [0.893, 9.496, 9.573], [3.33, 9.215, 9.626], [8.956, 11.111, 11.82], [6.908, 4.126, 3.224], [7.974, 7.489, 3.394], [9.802, 3.87, 7.179], [11.767, 7.718, 8.572], [3.034, 10.213, 5.26], [1.209, 4.851, 6.928], [8.314, 1.527, 7.834], [2.935, 7.551, 1.813], [1.636, 7.66, 3.825], [6.078, 3.071, 0.823], [10.098, 4.18, 9.479], [8.389, 7.327, 8.338], [1.206, 2.289, 11.635], [1.029, 1.003, 5.411], [6.906, 0.938, 1.202], [1.64, 5.561, 10.996], [7.143, 2.613, 4.989], [5.415, 11.241, 11.762], [0.363, 3.862, 9.79], [6.445, 6.06, 7.739], [8.47, 5.962, 12.012], [2.473, 3.642, 4.462], [4.233, 4.11, 1.972], [11.051, 5.24, 5.83], [11.043, 0.914, 6.814], [7.963, 9.583, 9.217], [2.393, 9.711, 1.192], [6.115, 0.676, 6.034], [7.472, 4.051, 6.949], [4.511, 0.314, 7.713], [10.222, 7.413, 6.715], [9.879, 6.434, 9.949], [11.357, 8.027, 1.348], [0.453, 9.492, 11.97], [4.892, 3.573, 10.781], [7.421, 9.228, 2.019], [2.954, 7.872, 5.847], [1.582, 10.121, 3.366]]}}, "run_times": ["melt and quenches on learned NEPs in LAMMPS, and an anneal on PET-MAD-S 1.6, 6 runs (97 to 104 atoms): 4,287 to 5,875 s each on 4 vCPUs (AMD EPYC).", "r²SCAN+rVV10 relaxation in VASP, 6 runs (97 to 104 atoms): 316 to 898 s each on 16 vCPUs (AMD EPYC, Intel Xeon).", "r²SCAN response to a field in VASP, 2 runs (97 to 104 atoms): 1,942 to 3,420 s each on 16 vCPUs (AMD EPYC).", "r²SCAN+rVV10 force constants in VASP, 2 runs (97 to 104 atoms): 561 to 817 s each on 16 vCPUs (AMD EPYC, Intel Xeon).", "r²SCAN+rVV10 elastic constants in VASP, 6 runs (97 to 104 atoms): 667 to 1,598 s each on 16 vCPUs (AMD EPYC, Intel Xeon).", "HSE06 levels in VASP, 4 runs (97 to 104 atoms): 93 to 152 s each on 16 vCPUs (Intel Xeon).", "r²SCAN optical spectrum in VASP, 4 runs (97 to 104 atoms): 320 to 524 s each on 16 vCPUs (Intel Xeon).", "r²SCAN response to a field in VASP, with no result, 2 runs: 55 to 107 s each on 16 vCPUs (AMD EPYC, Intel Xeon)."]}